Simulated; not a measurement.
{"formula": "LiNbO3", "space_group": "R3m", "property": "electric field gradients and quadrupole couplings", "method": {"name": "r²SCAN", "program": "dft", "known_error": "In our tests on 74 crystals, 83 quadrupole couplings of various elements lay typically 10% from the measured ones, and within 25% four times in five, though small ones can be far off."}, "notes": ["The gradients are for atoms at rest. Vzz is the tensor's principal value of largest size. A coupling is the size of eQVzz/h, for the isotope's tabulated quadrupole moment Q (Stone, IAEA, INDC(NDS)-0833, 2021).", "The remaining notes are on the crystal's structure and ground state.", "In a wide-gap oxide of Ti, V, Nb, Ta, Mo or W, the gap in r²SCAN is typically 0 to 15% below the measured edge of absorption, by our tests."], "values": {"sites": {"Li": {"Vzz_1e21_V_per_m2": 0.089, "asymmetry": 0.0, "isotope": "7Li", "quadrupole_coupling_size_MHz": 0.086, "highest_NQR_line_MHz": 0.043}, "Nb": {"Vzz_1e21_V_per_m2": 4.21, "asymmetry": 0.0, "Vzz_axis": "along c", "isotope": "93Nb", "quadrupole_coupling_size_MHz": 32.6, "highest_NQR_line_MHz": 5.43}, "O": {"Vzz_1e21_V_per_m2": 2.19, "asymmetry": 0.1, "isotope": "17O", "quadrupole_coupling_size_MHz": 1.35, "highest_NQR_line_MHz": 0.406}}}, "measured": ["Measured on LiNbO3 (R3c): quadrupole coupling 0.0552 MHz (for Li, for ⁷Li).", "Measured on LiNbO3 (R3c): quadrupole coupling 22.02 MHz (for Nb, for ⁹³Nb)."], "structure": {"cell": {"a": 5.523, "c": 7.054}, "sites": [["Li", "3a", 0, 0, 0], ["Nb", "3a", 0, 0, 0.3956], ["O", "9b", 0.1604, 0.8396, 0.184]], "relaxed_in": "r²SCAN", "starting_structure": "a calculated one from the Alexandria database"}, "ground_state": {"method": "r²SCAN", "program": "dft", "energy_above_hull_meV_per_atom": 102, "magnetic_order": "none"}, "notes_on_the_results": {"notes": ["By Löwdin's projections, Nb's d orbitals hold 3.08 electrons, and dxy + dx²−y² − (dxz + dyz)/2 − dz² is +0.07, with z along the axis of Vzz. These counts move charge from anions to cations, so they compare only between sites with like neighbours, and to about 0.03 electron. A positive imbalance makes Vzz more positive, but uneven p orbitals, which aren't counted, often outweigh it.", "The remaining notes are on the crystal's structure and ground state.", "The crystal lies 102 meV per atom above another structure of this formula, a measured one (COD 2101175) in space group R3c."]}, "run_times": {"this_property": ["r²SCAN single point with electric field gradients (5 atoms, 686 k-points): 11 s on 4 vCPUs (Intel Xeon).", "r²SCAN single point (5 atoms, 686 k-points): 12 s on 4 vCPUs (Intel Xeon).", "Together these used 92 vCPU-seconds."]}}